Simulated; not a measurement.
{"formula": "Pt5SnGe", "space_group": "P4/mmm", "property": "Bader charges", "method": {"name": "r²SCAN, with Bader's analysis of the density", "program": "our DFT code", "known_error": "In our tests on over 100 crystals, our DFT code's and VASP's mean charges of an element differed by 0.01 e in the median, and by about 0.3 e at most, in perchlorates, where our DFT code's match a calculation with all the electrons."}, "notes": ["Sites are numbered by element in the order of the structure's list, and are given only where an element's atoms differ by 0.05 e or more.", "A Bader charge is not an oxidation state: in a salt it's usually smaller, and in an alloy it also counts how the atoms share the space.", "Our own script averages the atoms' charges, and gives any maximum of the density on a bond between two like atoms of a non-metal or metalloid to those atoms.", "Electrons between the atoms, as in an electride, count as an atom's unless the density has a maximum there.", "The values leave out spin–orbit coupling."], "values": {"mean_charges_e": {"Pt": -0.42, "Sn": 1.27, "Ge": 0.81}, "charges_of_unlike_sites_e": {"Pt1": -0.46, "Pt2": -0.4}, "mean_basin_volumes_Å3": {"Pt": 18.0, "Sn": 13.5, "Ge": 10.9}}, "structure": {"cell": {"a": 4.016, "c": 7.106}, "sites": [["Pt", "1a", 0, 0, 0], ["Pt", "4i", 0, 0.5, 0.2858], ["Sn", "1c", 0.5, 0.5, 0], ["Ge", "1b", 0, 0, 0.5]], "relaxed_in": "r²SCAN", "starting_structure": "a calculated one from the Alexandria database"}, "ground_state": {"method": "r²SCAN", "program": "our DFT code", "energy_above_hull_meV_per_atom": 0, "magnetic_order": "none"}, "run_times": {"this_property": ["Our DFT code, r²SCAN single point with Bader charges (7 atoms, 720 k-points): 18 s on 4 vCPUs (AMD EPYC)."]}}